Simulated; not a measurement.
{"material": "amorphous Hf₀.₇Be₀.₃O₁.₇ on 4H-SiC", "family": "amorphous insulators on GaN and silicon carbide", "design": {"channel": "4H-SiC", "host": "Hf", "guest": "Be", "share": 0.3, "nitrogen": 0}, "what": "one periodic stack of amorphous Hf₀.₇Be₀.₃O₁.₇ and 4H-SiC(0001), with two interfaces", "formula": "Be11Hf26C120H24O75Si120", "method": "Quenched from the melt with the learned potential PET-MAD, and partly relaxed in r²SCAN with the channel's inner planes held. The barriers use this stack's line-up, HSE06 edges for the channel, and dielectric-dependent PBE0 edges for the vibrating glass. The channel is two mirrored halves, whose backs are capped with hydrogen and face each other across a gap.", "check_against_measurements": {"summary": "Barriers for holes were compared with 18 photoemission values from three groups, mostly of simple oxides on GaN. A change of insulator within one group's values was 0.63 eV off, against 1.03 eV for predicting no change, but among the metal oxides alone it was hardly better than predicting no change. Barriers for electrons failed the same check (1.6 eV off, no better than no change), and oxynitrides, the interface's own dipole and the other properties are unchecked.", "properties": {"barrier for holes": {"bar": "missed, with an error in a change of 0.63 eV, where 0.5 was allowed and predicting no change gives 1.03", "least_change_taken_as_resolved": "0.65 eV"}}, "failed": {"barrier for electrons": "an error in a change of 1.63 eV, against a bar of 0.50 and 1.60 for predicting no change"}}, "known_limit": "Against 12 measured cases on GaN and SiC, ten of this method's conduction edges were within about 0.8 eV, as often high as low. MgO's was about 3 eV too low, and that of an oxide of Al and Ti 1.5 eV too high. So a change in the barrier for electrons between insulators was no better than predicting none.", "caveats": ["By our own rule, a cell is partly crystallised if its cations' strongest Bragg peak is over half a perfect crystal's. Glassy ones have 0.15 to 0.4 of it, and some lie between.", "The hybrid's gaps of these glasses can miss those of real films by about 2 eV either way. Silica's is 9.9 eV against a measured 8.9 (Afanas'ev and Stesmans, 2000), and MgO's barriers on GaN are 2.3 eV for holes and 0.1 for electrons, against a measured 1.2 and 2.8 (Supardan and colleagues, 2019)."], "against_photoemission": "This very pair wasn't compared. In the check's HfO₂ on 4H-SiC, the insulator's conduction edge over the channel's valence edge is 0.23 eV above one group's measured value, and the barrier for holes is 0.57 eV above one group's measured value. This design may miss by another amount.", "quench_ps": 14.1, "partly_crystallised": false, "strongest_bragg_peak_of_the_cations": 0.22, "barriers_ev": {"electrons": 1.264, "holes": 2.039}, "r2scan_gap_at_one_k_point_ev": 3.14, "largest_force_left_ev_angstrom": 0.049, "structure_from_learned_potential": {"lattice_angstrom": [[9.228, 5.328, 0.0], [-9.228, 5.328, 0.0], [0.0, 0.0, 43.262]], "sites_fractional": [["Si", 0.9993, 0.4969, 0.6338], ["Si", 0.1591, 0.8307, 0.6336], ["Si", 0.9962, 0.9965, 0.6335], ["Si", 0.1649, 0.3344, 0.6342], ["Si", 0.3417, 0.6779, 0.6367], ["Si", 0.3335, 0.1686, 0.6326], ["Si", 0.4932, 0.4979, 0.6341], ["Si", 0.6675, 0.8379, 0.6322], ["Si", 0.4969, 0.0033, 0.6315], ["Si", 0.6641, 0.3309, 0.6336], ["Si", 0.8281, 0.6584, 0.6348], ["Si", 0.8357, 0.1646, 0.6322], ["C", 0.1676, 0.6674, 0.6209], ["C", 0.3273, 0.9986, 0.6188], ["C", 0.1644, 0.1662, 0.6199], ["C", 0.3303, 0.5037, 0.6201], ["C", 0.5015, 0.838, 0.6182], ["C", 0.4993, 0.3342, 0.6185], ["C", 0.6637, 0.6655, 0.6207], ["C", 0.8349, 0.9997, 0.6176], ["C", 0.6679, 0.1671, 0.6189], ["C", 0.8324, 0.4966, 0.6191], ["C", 0.9934, 0.8292, 0.6192], ["C", 0.0001, 0.3332, 0.6186], ["Si", 0.1672, 0.6667, 0.5761], ["Si", 0.3318, 0.9995, 0.5751], ["Si", 0.1661, 0.1667, 0.5756], ["Si", 0.3325, 0.501, 0.576], ["Si", 0.4999, 0.8337, 0.575], ["Si", 0.4999, 0.3338, 0.5752], ["Si", 0.6662, 0.6662, 0.5759], ["Si", 0.8338, 0.9999, 0.5746], ["Si", 0.6672, 0.167, 0.5751], ["Si", 0.8332, 0.4994, 0.5754], ["Si", 0.9984, 0.8323, 0.5754], ["Si", 0.0003, 0.3336, 0.5751], ["C", 0.1667, 0.5, 0.5608], ["C", 0.3333, 0.8333, 0.5608], ["C", 0.1667, 1.0, 0.5608], ["C", 0.3333, 0.3333, 0.5608], ["C", 0.5, 0.6667, 0.5608], ["C", 0.5, 0.1667, 0.5608], ["C", 0.6667, 0.5, 0.5608], ["C", 0.8333, 0.8333, 0.5608], ["C", 0.6667, 1.0, 0.5608], ["C", 0.8333, 0.3333, 0.5608], ["C", 0.0, 0.6667, 0.5608], ["C", 0.0, 0.1667, 0.5608], ["Si", 0.1667, 0.5, 0.517], ["Si", 0.3333, 0.8333, 0.517], ["Si", 0.1667, 1.0, 0.517], ["Si", 0.3333, 0.3333, 0.517], ["Si", 0.5, 0.6667, 0.517], ["Si", 0.5, 0.1667, 0.517], ["Si", 0.6667, 0.5, 0.517], ["Si", 0.8333, 0.8333, 0.517], ["Si", 0.6667, 1.0, 0.517], ["Si", 0.8333, 0.3333, 0.517], ["Si", 0.0, 0.6667, 0.517], ["Si", 0.0, 0.1667, 0.517], ["C", 0.1667, 0.6667, 0.5025], ["C", 0.3333, 0.0, 0.5025], ["C", 0.1667, 0.1667, 0.5025], ["C", 0.3333, 0.5, 0.5025], ["C", 0.5, 0.8333, 0.5025], ["C", 0.5, 0.3333, 0.5025], ["C", 0.6667, 0.6667, 0.5025], ["C", 0.8333, 0.0, 0.5025], ["C", 0.6667, 0.1667, 0.5025], ["C", 0.8333, 0.5, 0.5025], ["C", 0.0, 0.8333, 0.5025], ["C", 0.0, 0.3333, 0.5025], ["Si", 0.1667, 0.6667, 0.4588], ["Si", 0.3333, 0.0, 0.4588], ["Si", 0.1667, 0.1667, 0.4588], ["Si", 0.3333, 0.5, 0.4588], ["Si", 0.5, 0.8333, 0.4588], ["Si", 0.5, 0.3333, 0.4588], ["Si", 0.6667, 0.6667, 0.4588], ["Si", 0.8333, 0.0, 0.4588], ["Si", 0.6667, 0.1667, 0.4588], ["Si", 0.8333, 0.5, 0.4588], ["Si", 0.0, 0.8333, 0.4588], ["Si", 0.0, 0.3333, 0.4588], ["C", 1.0, 0.5, 0.4444], ["C", 0.1667, 0.8333, 0.4444], ["C", 0.0, 0.0, 0.4444], ["C", 0.1667, 0.3333, 0.4444], ["C", 0.3333, 0.6667, 0.4444], ["C", 0.3333, 0.1667, 0.4444], ["C", 0.5, 0.5, 0.4444], ["C", 0.6667, 0.8333, 0.4444], ["C", 0.5, 1.0, 0.4444], ["C", 0.6667, 0.3333, 0.4444], ["C", 0.8333, 0.6667, 0.4444], ["C", 0.8333, 0.1667, 0.4444], ["Si", 1.0, 0.5, 0.4006], ["Si", 0.1667, 0.8333, 0.4006], ["Si", 0.0, 0.0, 0.4006], ["Si", 0.1667, 0.3333, 0.4006], ["Si", 0.3333, 0.6667, 0.4006], ["Si", 0.3333, 0.1667, 0.4006], ["Si", 0.5, 0.5, 0.4006], ["Si", 0.6667, 0.8333, 0.4006], ["Si", 0.5, 1.0, 0.4006], ["Si", 0.6667, 0.3333, 0.4006], ["Si", 0.8333, 0.6667, 0.4006], ["Si", 0.8333, 0.1667, 0.4006], ["C", 0.1667, 0.6667, 0.3861], ["C", 0.3333, 0.0, 0.3861], ["C", 0.1667, 0.1667, 0.3861], ["C", 0.3333, 0.5, 0.3861], ["C", 0.5, 0.8333, 0.3861], ["C", 0.5, 0.3333, 0.3861], ["C", 0.6667, 0.6667, 0.3861], ["C", 0.8333, 0.0, 0.3861], ["C", 0.6667, 0.1667, 0.3861], ["C", 0.8333, 0.5, 0.3861], ["C", 0.0, 0.8333, 0.3861], ["C", 0.0, 0.3333, 0.3861], ["H", 0.1667, 0.6667, 0.3613], ["H", 0.3333, 0.0, 0.3613], ["H", 0.1667, 0.1667, 0.3613], ["H", 0.3333, 0.5, 0.3613], ["H", 0.5, 0.8333, 0.3613], ["H", 0.5, 0.3333, 0.3613], ["H", 0.6667, 0.6667, 0.3613], ["H", 0.8333, 0.0, 0.3613], ["H", 0.6667, 0.1667, 0.3613], ["H", 0.8333, 0.5, 0.3613], ["H", 0.0, 0.8333, 0.3613], ["H", 0.0, 0.3333, 0.3613], ["Si", 0.9996, 0.4992, 0.0049], ["Si", 0.1638, 0.8321, 0.0017], ["Si", 0.0022, 0.0018, 0.0014], ["Si", 0.1691, 0.3331, 0.9998], ["Si", 0.3282, 0.6643, 0.001], ["Si", 0.3342, 0.1657, 0.9986], ["Si", 0.5028, 0.5023, 0.0001], ["Si", 0.6645, 0.8359, 0.9958], ["Si", 0.4951, 0.9977, 0.998], ["Si", 0.672, 0.3382, 0.9972], ["Si", 0.8346, 0.6708, 0.0009], ["Si", 0.8376, 0.1698, 0.9982], ["C", 0.1667, 0.6683, 0.0167], ["C", 0.3319, 0.9994, 0.0143], ["C", 0.1701, 0.1686, 0.0146], ["C", 0.3343, 0.5005, 0.0141], ["C", 0.4982, 0.8327, 0.0127], ["C", 0.5025, 0.3336, 0.0129], ["C", 0.6671, 0.6714, 0.0135], ["C", 0.8316, 0.0003, 0.013], ["C", 0.667, 0.1672, 0.0116], ["C", 0.8318, 0.5014, 0.0153], ["C", 0.0005, 0.8351, 0.0156], ["C", 0.0017, 0.3318, 0.0153], ["Si", 0.1673, 0.6676, 0.0594], ["Si", 0.3333, 0.0001, 0.058], ["Si", 0.1677, 0.1673, 0.0582], ["Si", 0.3335, 0.5, 0.0581], ["Si", 0.5002, 0.8335, 0.0574], ["Si", 0.5008, 0.3331, 0.0574], ["Si", 0.6666, 0.6682, 0.0576], ["Si", 0.8321, 0.9997, 0.0574], ["Si", 0.6666, 0.1669, 0.0569], ["Si", 0.8319, 0.4998, 0.0586], ["Si", 0.0001, 0.8336, 0.0588], ["Si", 0.0001, 0.332, 0.0586], ["C", 0.1667, 0.5, 0.0726], ["C", 0.3333, 0.8333, 0.0726], ["C", 0.1667, 1.0, 0.0726], ["C", 0.3333, 0.3333, 0.0726], ["C", 0.5, 0.6667, 0.0726], ["C", 0.5, 0.1667, 0.0726], ["C", 0.6667, 0.5, 0.0726], ["C", 0.8333, 0.8333, 0.0726], ["C", 0.6667, 1.0, 0.0726], ["C", 0.8333, 0.3333, 0.0726], ["C", 0.0, 0.6667, 0.0726], ["C", 0.0, 0.1667, 0.0726], ["Si", 0.1667, 0.5, 0.1164], ["Si", 0.3333, 0.8333, 0.1164], ["Si", 0.1667, 1.0, 0.1164], ["Si", 0.3333, 0.3333, 0.1164], ["Si", 0.5, 0.6667, 0.1164], ["Si", 0.5, 0.1667, 0.1164], ["Si", 0.6667, 0.5, 0.1164], ["Si", 0.8333, 0.8333, 0.1164], ["Si", 0.6667, 1.0, 0.1164], ["Si", 0.8333, 0.3333, 0.1164], ["Si", 0.0, 0.6667, 0.1164], ["Si", 0.0, 0.1667, 0.1164], ["C", 0.1667, 0.6667, 0.131], ["C", 0.3333, 0.0, 0.131], ["C", 0.1667, 0.1667, 0.131], ["C", 0.3333, 0.5, 0.131], ["C", 0.5, 0.8333, 0.131], ["C", 0.5, 0.3333, 0.131], ["C", 0.6667, 0.6667, 0.131], ["C", 0.8333, 0.0, 0.131], ["C", 0.6667, 0.1667, 0.131], ["C", 0.8333, 0.5, 0.131], ["C", 0.0, 0.8333, 0.131], ["C", 0.0, 0.3333, 0.131], ["Si", 0.1667, 0.6667, 0.1746], ["Si", 0.3333, 0.0, 0.1746], ["Si", 0.1667, 0.1667, 0.1746], ["Si", 0.3333, 0.5, 0.1746], ["Si", 0.5, 0.8333, 0.1746], ["Si", 0.5, 0.3333, 0.1746], ["Si", 0.6667, 0.6667, 0.1746], ["Si", 0.8333, 0.0, 0.1746], ["Si", 0.6667, 0.1667, 0.1746], ["Si", 0.8333, 0.5, 0.1746], ["Si", 0.0, 0.8333, 0.1746], ["Si", 0.0, 0.3333, 0.1746], ["C", 1.0, 0.5, 0.189], ["C", 0.1667, 0.8333, 0.189], ["C", 0.0, 0.0, 0.189], ["C", 0.1667, 0.3333, 0.189], ["C", 0.3333, 0.6667, 0.189], ["C", 0.3333, 0.1667, 0.189], ["C", 0.5, 0.5, 0.189], ["C", 0.6667, 0.8333, 0.189], ["C", 0.5, 1.0, 0.189], ["C", 0.6667, 0.3333, 0.189], ["C", 0.8333, 0.6667, 0.189], ["C", 0.8333, 0.1667, 0.189], ["Si", 1.0, 0.5, 0.2328], ["Si", 0.1667, 0.8333, 0.2328], ["Si", 0.0, 0.0, 0.2328], ["Si", 0.1667, 0.3333, 0.2328], ["Si", 0.3333, 0.6667, 0.2328], ["Si", 0.3333, 0.1667, 0.2328], ["Si", 0.5, 0.5, 0.2328], ["Si", 0.6667, 0.8333, 0.2328], ["Si", 0.5, 1.0, 0.2328], ["Si", 0.6667, 0.3333, 0.2328], ["Si", 0.8333, 0.6667, 0.2328], ["Si", 0.8333, 0.1667, 0.2328], ["C", 0.1667, 0.6667, 0.2474], ["C", 0.3333, 0.0, 0.2474], ["C", 0.1667, 0.1667, 0.2474], ["C", 0.3333, 0.5, 0.2474], ["C", 0.5, 0.8333, 0.2474], ["C", 0.5, 0.3333, 0.2474], ["C", 0.6667, 0.6667, 0.2474], ["C", 0.8333, 0.0, 0.2474], ["C", 0.6667, 0.1667, 0.2474], ["C", 0.8333, 0.5, 0.2474], ["C", 0.0, 0.8333, 0.2474], ["C", 0.0, 0.3333, 0.2474], ["H", 0.1667, 0.6667, 0.2721], ["H", 0.3333, 0.0, 0.2721], ["H", 0.1667, 0.1667, 0.2721], ["H", 0.3333, 0.5, 0.2721], ["H", 0.5, 0.8333, 0.2721], ["H", 0.5, 0.3333, 0.2721], ["H", 0.6667, 0.6667, 0.2721], ["H", 0.8333, 0.0, 0.2721], ["H", 0.6667, 0.1667, 0.2721], ["H", 0.8333, 0.5, 0.2721], ["H", 0.0, 0.8333, 0.2721], ["H", 0.0, 0.3333, 0.2721], ["O", 0.1729, 0.3306, 0.9615], ["O", 0.5334, 0.0178, 0.8989], ["Hf", 0.926, 0.1071, 0.7977], ["Be", 0.1022, 0.4346, 0.731], ["O", 0.3918, 0.5734, 0.8489], ["O", 0.4759, 0.9241, 0.7883], ["Hf", 0.8212, 0.3522, 0.8001], ["Hf", 0.2525, 0.3704, 0.7793], ["Hf", 0.6054, 0.2038, 0.8737], ["Be", 0.6966, 0.4609, 0.6926], ["Be", 0.0608, 0.9085, 0.6898], ["O", 0.3108, 0.7592, 0.844], ["Hf", 0.4835, 0.2861, 0.8111], ["O", 0.6519, 0.3241, 0.6714], ["O", 0.8092, 0.5432, 0.9126], ["O", 0.6542, 0.8444, 0.9577], ["O", 0.6962, 0.3602, 0.9589], ["O", 0.637, 0.6616, 0.9032], ["O", 0.0105, 0.5089, 0.9674], ["O", 0.1919, 0.9374, 0.9044], ["O", 0.2889, 0.5856, 0.7859], ["Hf", 0.3075, 0.3646, 0.8639], ["O", 0.1283, 0.8243, 0.6715], ["O", 0.1015, 0.1499, 0.7706], ["Be", 0.1464, 0.6589, 0.9531], ["Be", 0.7966, 0.1612, 0.7328], ["Be", 0.8364, 0.0005, 0.6862], ["O", 0.0122, 0.0083, 0.9639], ["O", 0.5404, 0.3754, 0.7169], ["O", 0.7775, 0.1596, 0.7724], ["O", 0.7337, 0.9179, 0.7825], ["O", 0.7714, 0.9838, 0.7205], ["O", 0.5082, 0.5064, 0.9624], ["Hf", 0.3258, 0.7647, 0.756], ["Hf", 0.2552, 0.5034, 0.9272], ["Hf", 0.4748, 0.1463, 0.7057], ["O", 0.2402, 0.4082, 0.7332], ["O", 0.3799, 0.7203, 0.6732], ["O", 0.3308, 0.0937, 0.7892], ["Hf", 0.1549, 0.9898, 0.7602], ["O", 0.0509, 0.3449, 0.7951], ["Be", 0.4183, 0.7235, 0.8657], ["O", 0.1287, 0.3929, 0.8573], ["O", 0.4685, 0.4816, 0.6713], ["O", 0.9576, 0.8769, 0.7864], ["O", 0.0457, 0.3505, 0.9146], ["O", 0.8228, 0.6287, 0.6724], ["O", 0.5134, 0.7832, 0.7383], ["Hf", 0.0471, 0.9589, 0.8708], ["O", 0.4722, 0.9857, 0.9604], ["O", 0.2812, 0.2819, 0.8212], ["O", 0.1541, 0.3274, 0.6729], ["Hf", 0.1844, 0.556, 0.8269], ["O", 0.8629, 0.1878, 0.9602], ["O", 0.8112, 0.2967, 0.8883], ["O", 0.3927, 0.7003, 0.9041], ["O", 0.1376, 0.5996, 0.731], ["O", 0.37, 0.9227, 0.7237], ["Hf", 0.543, 0.8997, 0.6999], ["O", 0.6292, 0.3076, 0.7775], ["Hf", 0.0034, 0.6417, 0.7048], ["O", 0.6837, 0.3322, 0.8337], ["O", 0.9551, 0.3027, 0.7216], ["O", 0.9337, 0.8945, 0.9098], ["Hf", 0.6722, 0.5053, 0.7559], ["Hf", 0.9412, 0.7131, 0.8153], ["Be", 0.688, 0.842, 0.7441], ["O", 0.8444, 0.6834, 0.9635], ["O", 0.3365, 0.1536, 0.9608], ["O", 0.1186, 0.1715, 0.8891], ["Hf", 0.9376, 0.2106, 0.8697], ["Hf", 0.3242, 0.9309, 0.8186], ["O", 0.6842, 0.8725, 0.6697], ["O", 0.9814, 0.9823, 0.6728], ["O", 0.7197, 0.6674, 0.8101], ["O", 0.0775, 0.6193, 0.919], ["Hf", 0.9808, 0.7535, 0.9281], ["O", 0.6406, 0.1236, 0.7189], ["O", 0.2867, 0.1438, 0.7267], ["O", 0.0447, 0.844, 0.7227], ["O", 0.5099, 0.2562, 0.9069], ["O", 0.8278, 0.1923, 0.8307], ["O", 0.2898, 0.646, 0.9629], ["O", 0.4899, 0.0194, 0.6691], ["O", 0.1286, 0.885, 0.8368], ["Hf", 0.8857, 0.4133, 0.9285], ["O", 0.1851, 0.8135, 0.7809], ["O", 0.8613, 0.1603, 0.6699], ["O", 0.9984, 0.4802, 0.6723], ["O", 0.8562, 0.5514, 0.7812], ["Be", 0.7748, 0.7889, 0.7834], ["O", 0.1503, 0.8075, 0.9629], ["Hf", 0.6416, 0.6585, 0.8545], ["Hf", 0.3275, 0.3337, 0.701], ["Be", 0.98, 0.3114, 0.6859], ["O", 0.3706, 0.4232, 0.909], ["O", 0.8704, 0.751, 0.8574], ["Hf", 0.6101, 0.8605, 0.9117], ["O", 0.8096, 0.5083, 0.7211], ["O", 0.7157, 0.7114, 0.7503], ["O", 0.524, 0.4296, 0.8546], ["O", 0.3386, 0.176, 0.6708], ["O", 0.4661, 0.4239, 0.778], ["O", 0.996, 0.5501, 0.8264], ["O", 0.9638, 0.0572, 0.8408], ["Be", 0.6403, 0.9976, 0.7812], ["Hf", 0.9947, 0.1346, 0.9332], ["O", 0.8216, 0.0549, 0.9032], ["Hf", 0.3798, 0.0478, 0.928], ["Hf", 0.5913, 0.4761, 0.9247], ["O", 0.5988, 0.8214, 0.8638], ["O", 0.4327, 0.1123, 0.8441]]}, "structure_after_r2scan": {"lattice_angstrom": [[9.228, 5.328, 0.0], [-9.228, 5.328, 0.0], [0.0, 0.0, 43.262]], "sites_fractional": [["Si", 0.0003, 0.4961, 0.6337], ["Si", 0.1598, 0.8294, 0.6333], ["Si", 0.9969, 0.9952, 0.6335], ["Si", 0.1657, 0.3332, 0.6342], ["Si", 0.3415, 0.6763, 0.6365], ["Si", 0.3344, 0.168, 0.6326], ["Si", 0.4943, 0.4977, 0.634], ["Si", 0.6677, 0.8367, 0.6321], ["Si", 0.4973, 0.0023, 0.6318], ["Si", 0.6653, 0.3303, 0.6334], ["Si", 0.8286, 0.6576, 0.6348], ["Si", 0.8361, 0.1633, 0.6323], ["C", 0.168, 0.6664, 0.6207], ["C", 0.3282, 0.9979, 0.6189], ["C", 0.165, 0.1652, 0.62], ["C", 0.3309, 0.5025, 0.6201], ["C", 0.5017, 0.8371, 0.6183], ["C", 0.5003, 0.3338, 0.6185], ["C", 0.6644, 0.665, 0.6206], ["C", 0.8353, 0.9987, 0.6176], ["C", 0.6682, 0.1659, 0.619], ["C", 0.8333, 0.4961, 0.619], ["C", 0.9942, 0.8285, 0.6191], ["C", 0.0004, 0.332, 0.6187], ["Si", 0.1673, 0.6664, 0.5761], ["Si", 0.3319, 0.9993, 0.5752], ["Si", 0.1662, 0.1664, 0.5756], ["Si", 0.3325, 0.5008, 0.576], ["Si", 0.5, 0.8336, 0.5751], ["Si", 0.5001, 0.3337, 0.5752], ["Si", 0.6663, 0.6661, 0.5759], ["Si", 0.8339, 0.9997, 0.5747], ["Si", 0.6674, 0.1667, 0.5752], ["Si", 0.8333, 0.4992, 0.5755], ["Si", 0.9984, 0.8321, 0.5754], ["Si", 0.0003, 0.3334, 0.5752], ["C", 0.1667, 0.5, 0.5608], ["C", 0.3333, 0.8333, 0.5608], ["C", 0.1667, 1.0, 0.5608], ["C", 0.3333, 0.3333, 0.5608], ["C", 0.5, 0.6667, 0.5608], ["C", 0.5, 0.1667, 0.5608], ["C", 0.6667, 0.5, 0.5608], ["C", 0.8333, 0.8333, 0.5608], ["C", 0.6667, 1.0, 0.5608], ["C", 0.8333, 0.3333, 0.5608], ["C", 0.0, 0.6667, 0.5608], ["C", 0.0, 0.1667, 0.5608], ["Si", 0.1667, 0.5, 0.517], ["Si", 0.3333, 0.8333, 0.517], ["Si", 0.1667, 1.0, 0.517], ["Si", 0.3333, 0.3333, 0.517], ["Si", 0.5, 0.6667, 0.517], ["Si", 0.5, 0.1667, 0.517], ["Si", 0.6667, 0.5, 0.517], ["Si", 0.8333, 0.8333, 0.517], ["Si", 0.6667, 1.0, 0.517], ["Si", 0.8333, 0.3333, 0.517], ["Si", 0.0, 0.6667, 0.517], ["Si", 0.0, 0.1667, 0.517], ["C", 0.1667, 0.6667, 0.5025], ["C", 0.3333, 0.0, 0.5025], ["C", 0.1667, 0.1667, 0.5025], ["C", 0.3333, 0.5, 0.5025], ["C", 0.5, 0.8333, 0.5025], ["C", 0.5, 0.3333, 0.5025], ["C", 0.6667, 0.6667, 0.5025], ["C", 0.8333, 0.0, 0.5025], ["C", 0.6667, 0.1667, 0.5025], ["C", 0.8333, 0.5, 0.5025], ["C", 0.0, 0.8333, 0.5025], ["C", 0.0, 0.3333, 0.5025], ["Si", 0.1667, 0.6667, 0.4588], ["Si", 0.3333, 0.0, 0.4588], ["Si", 0.1667, 0.1667, 0.4588], ["Si", 0.3333, 0.5, 0.4588], ["Si", 0.5, 0.8333, 0.4588], ["Si", 0.5, 0.3333, 0.4588], ["Si", 0.6667, 0.6667, 0.4588], ["Si", 0.8333, 0.0, 0.4588], ["Si", 0.6667, 0.1667, 0.4588], ["Si", 0.8333, 0.5, 0.4588], ["Si", 0.0, 0.8333, 0.4588], ["Si", 0.0, 0.3333, 0.4588], ["C", 1.0, 0.5, 0.4444], ["C", 0.1667, 0.8333, 0.4444], ["C", 0.0, 0.0, 0.4444], ["C", 0.1667, 0.3333, 0.4444], ["C", 0.3333, 0.6667, 0.4444], ["C", 0.3333, 0.1667, 0.4444], ["C", 0.5, 0.5, 0.4444], ["C", 0.6667, 0.8333, 0.4444], ["C", 0.5, 1.0, 0.4444], ["C", 0.6667, 0.3333, 0.4444], ["C", 0.8333, 0.6667, 0.4444], ["C", 0.8333, 0.1667, 0.4444], ["Si", 1.0, 0.5, 0.4006], ["Si", 0.1667, 0.8333, 0.4006], ["Si", 0.0, 0.0, 0.4006], ["Si", 0.1667, 0.3333, 0.4006], ["Si", 0.3333, 0.6667, 0.4006], ["Si", 0.3333, 0.1667, 0.4006], ["Si", 0.5, 0.5, 0.4006], ["Si", 0.6667, 0.8333, 0.4006], ["Si", 0.5, 1.0, 0.4006], ["Si", 0.6667, 0.3333, 0.4006], ["Si", 0.8333, 0.6667, 0.4006], ["Si", 0.8333, 0.1667, 0.4006], ["C", 0.1667, 0.6667, 0.3861], ["C", 0.3333, 0.0, 0.3861], ["C", 0.1667, 0.1667, 0.3861], ["C", 0.3333, 0.5, 0.3861], ["C", 0.5, 0.8333, 0.3861], ["C", 0.5, 0.3333, 0.3861], ["C", 0.6667, 0.6667, 0.3861], ["C", 0.8333, 0.0, 0.3861], ["C", 0.6667, 0.1667, 0.3861], ["C", 0.8333, 0.5, 0.3861], ["C", 0.0, 0.8333, 0.3861], ["C", 0.0, 0.3333, 0.3861], ["H", 0.1667, 0.6667, 0.3613], ["H", 0.3333, 0.0, 0.3613], ["H", 0.1667, 0.1667, 0.3613], ["H", 0.3333, 0.5, 0.3613], ["H", 0.5, 0.8333, 0.3613], ["H", 0.5, 0.3333, 0.3613], ["H", 0.6667, 0.6667, 0.3613], ["H", 0.8333, 0.0, 0.3613], ["H", 0.6667, 0.1667, 0.3613], ["H", 0.8333, 0.5, 0.3613], ["H", 0.0, 0.8333, 0.3613], ["H", 0.0, 0.3333, 0.3613], ["Si", 0.9989, 0.4997, 0.0048], ["Si", 0.1643, 0.8311, 0.0016], ["Si", 0.0016, 0.0011, 0.0006], ["Si", 0.1697, 0.3346, 0.0001], ["Si", 0.3308, 0.6644, 0.0016], ["Si", 0.3326, 0.1643, 0.9985], ["Si", 0.5022, 0.5008, 0.0006], ["Si", 0.6666, 0.8334, 0.9965], ["Si", 0.4954, 0.9981, 0.9979], ["Si", 0.6701, 0.3356, 0.9986], ["Si", 0.8335, 0.6683, 0.0005], ["Si", 0.8383, 0.1716, 0.9979], ["C", 0.1674, 0.6675, 0.0167], ["C", 0.3318, 0.9986, 0.0143], ["C", 0.1686, 0.1678, 0.0144], ["C", 0.3351, 0.5003, 0.0146], ["C", 0.5002, 0.8333, 0.0126], ["C", 0.501, 0.332, 0.0134], ["C", 0.6675, 0.6694, 0.014], ["C", 0.8325, 0.001, 0.0126], ["C", 0.6672, 0.1661, 0.012], ["C", 0.8315, 0.5007, 0.0156], ["C", 0.9999, 0.834, 0.0149], ["C", 0.0019, 0.333, 0.0153], ["Si", 0.1673, 0.6674, 0.0594], ["Si", 0.333, 0.9998, 0.0579], ["Si", 0.1674, 0.167, 0.058], ["Si", 0.3335, 0.4997, 0.0583], ["Si", 0.5005, 0.8335, 0.0573], ["Si", 0.5002, 0.3326, 0.0575], ["Si", 0.6669, 0.6677, 0.0578], ["Si", 0.8325, 0.0001, 0.0572], ["Si", 0.6667, 0.1664, 0.057], ["Si", 0.8319, 0.4998, 0.0587], ["Si", 1.0, 0.8335, 0.0584], ["Si", 0.0001, 0.3322, 0.0585], ["C", 0.1667, 0.5, 0.0726], ["C", 0.3333, 0.8333, 0.0726], ["C", 0.1667, 1.0, 0.0726], ["C", 0.3333, 0.3333, 0.0726], ["C", 0.5, 0.6667, 0.0726], ["C", 0.5, 0.1667, 0.0726], ["C", 0.6667, 0.5, 0.0726], ["C", 0.8333, 0.8333, 0.0726], ["C", 0.6667, 1.0, 0.0726], ["C", 0.8333, 0.3333, 0.0726], ["C", 0.0, 0.6667, 0.0726], ["C", 0.0, 0.1667, 0.0726], ["Si", 0.1667, 0.5, 0.1164], ["Si", 0.3333, 0.8333, 0.1164], ["Si", 0.1667, 1.0, 0.1164], ["Si", 0.3333, 0.3333, 0.1164], ["Si", 0.5, 0.6667, 0.1164], ["Si", 0.5, 0.1667, 0.1164], ["Si", 0.6667, 0.5, 0.1164], ["Si", 0.8333, 0.8333, 0.1164], ["Si", 0.6667, 1.0, 0.1164], ["Si", 0.8333, 0.3333, 0.1164], ["Si", 0.0, 0.6667, 0.1164], ["Si", 0.0, 0.1667, 0.1164], ["C", 0.1667, 0.6667, 0.131], ["C", 0.3333, 0.0, 0.131], ["C", 0.1667, 0.1667, 0.131], ["C", 0.3333, 0.5, 0.131], ["C", 0.5, 0.8333, 0.131], ["C", 0.5, 0.3333, 0.131], ["C", 0.6667, 0.6667, 0.131], ["C", 0.8333, 0.0, 0.131], ["C", 0.6667, 0.1667, 0.131], ["C", 0.8333, 0.5, 0.131], ["C", 0.0, 0.8333, 0.131], ["C", 0.0, 0.3333, 0.131], ["Si", 0.1667, 0.6667, 0.1746], ["Si", 0.3333, 0.0, 0.1746], ["Si", 0.1667, 0.1667, 0.1746], ["Si", 0.3333, 0.5, 0.1746], ["Si", 0.5, 0.8333, 0.1746], ["Si", 0.5, 0.3333, 0.1746], ["Si", 0.6667, 0.6667, 0.1746], ["Si", 0.8333, 0.0, 0.1746], ["Si", 0.6667, 0.1667, 0.1746], ["Si", 0.8333, 0.5, 0.1746], ["Si", 0.0, 0.8333, 0.1746], ["Si", 0.0, 0.3333, 0.1746], ["C", 1.0, 0.5, 0.189], ["C", 0.1667, 0.8333, 0.189], ["C", 0.0, 0.0, 0.189], ["C", 0.1667, 0.3333, 0.189], ["C", 0.3333, 0.6667, 0.189], ["C", 0.3333, 0.1667, 0.189], ["C", 0.5, 0.5, 0.189], ["C", 0.6667, 0.8333, 0.189], ["C", 0.5, 1.0, 0.189], ["C", 0.6667, 0.3333, 0.189], ["C", 0.8333, 0.6667, 0.189], ["C", 0.8333, 0.1667, 0.189], ["Si", 1.0, 0.5, 0.2328], ["Si", 0.1667, 0.8333, 0.2328], ["Si", 0.0, 0.0, 0.2328], ["Si", 0.1667, 0.3333, 0.2328], ["Si", 0.3333, 0.6667, 0.2328], ["Si", 0.3333, 0.1667, 0.2328], ["Si", 0.5, 0.5, 0.2328], ["Si", 0.6667, 0.8333, 0.2328], ["Si", 0.5, 1.0, 0.2328], ["Si", 0.6667, 0.3333, 0.2328], ["Si", 0.8333, 0.6667, 0.2328], ["Si", 0.8333, 0.1667, 0.2328], ["C", 0.1667, 0.6667, 0.2474], ["C", 0.3333, 0.0, 0.2474], ["C", 0.1667, 0.1667, 0.2474], ["C", 0.3333, 0.5, 0.2474], ["C", 0.5, 0.8333, 0.2474], ["C", 0.5, 0.3333, 0.2474], ["C", 0.6667, 0.6667, 0.2474], ["C", 0.8333, 0.0, 0.2474], ["C", 0.6667, 0.1667, 0.2474], ["C", 0.8333, 0.5, 0.2474], ["C", 0.0, 0.8333, 0.2474], ["C", 0.0, 0.3333, 0.2474], ["H", 0.1667, 0.6667, 0.2721], ["H", 0.3333, 0.0, 0.2721], ["H", 0.1667, 0.1667, 0.2721], ["H", 0.3333, 0.5, 0.2721], ["H", 0.5, 0.8333, 0.2721], ["H", 0.5, 0.3333, 0.2721], ["H", 0.6667, 0.6667, 0.2721], ["H", 0.8333, 0.0, 0.2721], ["H", 0.6667, 0.1667, 0.2721], ["H", 0.8333, 0.5, 0.2721], ["H", 0.0, 0.8333, 0.2721], ["H", 0.0, 0.3333, 0.2721], ["O", 0.1724, 0.3351, 0.9618], ["O", 0.5043, 0.0358, 0.8952], ["Hf", 0.9338, 0.099, 0.798], ["Be", 0.1065, 0.4275, 0.7315], ["O", 0.4107, 0.563, 0.8502], ["O", 0.4839, 0.9148, 0.789], ["Hf", 0.833, 0.3449, 0.7986], ["Hf", 0.2597, 0.3622, 0.7791], ["Hf", 0.6, 0.225, 0.8738], ["Be", 0.7077, 0.4662, 0.6918], ["Be", 0.0594, 0.9017, 0.6895], ["O", 0.3334, 0.754, 0.8451], ["Hf", 0.4902, 0.2753, 0.8084], ["O", 0.6563, 0.3239, 0.6713], ["O", 0.825, 0.5244, 0.9141], ["O", 0.6662, 0.8321, 0.9584], ["O", 0.6905, 0.3531, 0.9603], ["O", 0.6456, 0.6244, 0.9011], ["O", 0.0065, 0.5121, 0.9672], ["O", 0.1705, 0.9169, 0.9057], ["O", 0.2994, 0.5785, 0.7869], ["Hf", 0.3144, 0.3487, 0.8655], ["O", 0.1294, 0.821, 0.6712], ["O", 0.1089, 0.1402, 0.7706], ["Be", 0.1521, 0.6548, 0.9545], ["Be", 0.8003, 0.1525, 0.7325], ["Be", 0.8371, 0.9968, 0.686], ["O", 0.0081, 0.007, 0.9629], ["O", 0.5488, 0.3783, 0.7163], ["O", 0.7832, 0.1485, 0.7721], ["O", 0.7424, 0.9085, 0.783], ["O", 0.7769, 0.9801, 0.7205], ["O", 0.5072, 0.5029, 0.963], ["Hf", 0.3323, 0.7573, 0.7568], ["Hf", 0.2697, 0.533, 0.9239], ["Hf", 0.4861, 0.1513, 0.7053], ["O", 0.2438, 0.4022, 0.7332], ["O", 0.3779, 0.7173, 0.6731], ["O", 0.3391, 0.082, 0.7882], ["Hf", 0.1646, 0.9854, 0.7596], ["O", 0.0589, 0.3359, 0.7937], ["Be", 0.4514, 0.7243, 0.8665], ["O", 0.1387, 0.3797, 0.857], ["O", 0.4722, 0.483, 0.6713], ["O", 0.9669, 0.8679, 0.7862], ["O", 0.0487, 0.3451, 0.9124], ["O", 0.8232, 0.6274, 0.6724], ["O", 0.5194, 0.7764, 0.7381], ["Hf", 0.0384, 0.9371, 0.8708], ["O", 0.4741, 0.9917, 0.9605], ["O", 0.2929, 0.2798, 0.8203], ["O", 0.1558, 0.3257, 0.673], ["Hf", 0.2022, 0.5506, 0.8282], ["O", 0.867, 0.1994, 0.9597], ["O", 0.7999, 0.273, 0.8889], ["O", 0.4347, 0.7107, 0.9044], ["O", 0.1426, 0.593, 0.7317], ["O", 0.3713, 0.9122, 0.7248], ["Hf", 0.541, 0.8928, 0.6999], ["O", 0.6406, 0.3033, 0.7752], ["Hf", 0.0133, 0.6383, 0.7047], ["O", 0.6966, 0.3277, 0.8314], ["O", 0.9592, 0.2969, 0.7216], ["O", 0.8991, 0.8463, 0.9081], ["Hf", 0.6836, 0.5031, 0.7559], ["Hf", 0.9596, 0.7039, 0.8133], ["Be", 0.6948, 0.8355, 0.743], ["O", 0.8375, 0.6725, 0.9626], ["O", 0.3298, 0.1516, 0.9609], ["O", 0.1262, 0.1551, 0.8904], ["Hf", 0.9394, 0.2019, 0.8699], ["Hf", 0.3347, 0.9225, 0.82], ["O", 0.684, 0.8706, 0.6696], ["O", 0.9812, 0.9778, 0.6728], ["O", 0.726, 0.6468, 0.8069], ["O", 0.109, 0.612, 0.9192], ["Hf", 0.9825, 0.7329, 0.9277], ["O", 0.6434, 0.1179, 0.719], ["O", 0.298, 0.1438, 0.7269], ["O", 0.0515, 0.8412, 0.7227], ["O", 0.4999, 0.2634, 0.9098], ["O", 0.8435, 0.1893, 0.8298], ["O", 0.2958, 0.6472, 0.9637], ["O", 0.4906, 0.0166, 0.6695], ["O", 0.1389, 0.8793, 0.8383], ["Hf", 0.8912, 0.3852, 0.9297], ["O", 0.1903, 0.8024, 0.783], ["O", 0.8636, 0.1573, 0.6699], ["O", 0.0022, 0.48, 0.6721], ["O", 0.8733, 0.5439, 0.7796], ["Be", 0.7865, 0.7815, 0.7823], ["O", 0.1508, 0.8021, 0.963], ["Hf", 0.6474, 0.631, 0.8515], ["Hf", 0.3345, 0.3335, 0.7007], ["Be", 0.9855, 0.3059, 0.6859], ["O", 0.357, 0.4203, 0.9089], ["O", 0.8759, 0.7297, 0.8548], ["Hf", 0.6799, 0.8286, 0.9116], ["O", 0.8183, 0.5068, 0.7204], ["O", 0.7279, 0.7096, 0.7489], ["O", 0.5299, 0.4004, 0.8547], ["O", 0.3415, 0.1764, 0.6708], ["O", 0.4744, 0.4174, 0.7764], ["O", 0.0148, 0.5454, 0.8262], ["O", 0.9693, 0.0478, 0.8417], ["Be", 0.648, 0.9866, 0.7816], ["Hf", 0.0292, 0.1572, 0.9339], ["O", 0.8423, 0.0494, 0.9052], ["Hf", 0.3743, 0.0402, 0.9276], ["Hf", 0.6071, 0.4613, 0.9302], ["O", 0.632, 0.8077, 0.8634], ["O", 0.4428, 0.1114, 0.8418]]}, "definitions": "The barrier for holes is the channel's valence edge less the insulator's, and that for electrons is the insulator's conduction edge less the channel's. By our own rule, the glass's valence edge passes over one filled level for every 20 anions, which in oxides usually puts it 0.2 to 0.7 eV under the highest, and with nitrogen can put it further. Its conduction edge passes over up to as many empty levels that are spread over fewer than ten atoms.", "run_times": ["r²SCAN and HSE06 on the channel's crystal (8 atoms): 8 s on 16 vCPUs (Intel Xeon).", "melt, quench and vibrations of the glass with PET-MAD, 6 runs (108 atoms): 2,581 to 4,138 s each on 4 vCPUs (AMD EPYC).", "r²SCAN relaxation of the glass in the DFT code, 6 runs (108 atoms): 266 to 972 s each on 16 vCPUs (Intel Xeon).", "levels of the glass in the DFT code, once with HSE06 and twice with dielectric-dependent PBE0, 6 runs (108 atoms): 531 to 911 s each on 16 vCPUs (Intel Xeon).", "melt and quench of the insulator on the channel with PET-MAD, 10 runs (280 atoms): 1,259 to 2,090 s each on 16 vCPUs (AMD EPYC).", "r²SCAN relaxation of the stack in the DFT code, 10 runs (376 atoms): 280 to 562 s each on 16 vCPUs (Intel Xeon)."]}